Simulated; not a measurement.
{"formula": "Ti2CuGe2", "space_group": "C2/m", "property": "plasma frequency and Fermi velocity", "method": {"name": "r²SCAN", "program": "The DFT code and BoltzTraP2 26.3.1", "known_error": "In our tests on 28 metals, its plasma frequencies missed the measured ones by 13% in the median and were mostly too high, most of all in the magnets Fe and FeSn, at 1.7 and 2.6 times the measured."}, "notes": ["BoltzTraP2 interpolated the bands from 404 irreducible k-points. The sums over the Fermi surface are at 300 K, without spin–orbit coupling. The plasma frequency is Drude's, unscreened. All electrons are taken to have one mean free path λ, which isn't calculated. Correlations that make electrons heavier are left out."], "structure": {"cell": {"a": 9.752, "b": 3.758, "c": 9.251, "beta": 116.94}, "sites": [["Ti", "4i", 0.0119, 0, 0.1769], ["Ti", "4i", 0.1894, 0, 0.6065], ["Cu", "4i", 0.2969, 0, 0.164], ["Ge", "4i", 0.3564, 0, 0.9326], ["Ge", "4i", 0.4585, 0, 0.6095]], "relaxed_in": "r²SCAN", "starting_structure": "a calculated one from the Alexandria database"}, "values": {"plasma_frequency_eV": 2.83, "rms_fermi_velocity_1e5_m_per_s": 2.91, "resistivity_times_mean_free_path_1e-16_ohm_m2": 18.9, "lowest_plasma_frequency_eV": 2.5, "highest_plasma_frequency_eV": 3.2, "resistivity_times_mean_free_path_along_best_axis_1e-16_ohm_m2": 15.8, "resistivity_times_mean_free_path_along_worst_axis_1e-16_ohm_m2": 21.8}, "ground_state": {"method": "r²SCAN", "program": "dft", "energy_above_hull_meV_per_atom": 70, "magnetic_order": "none"}, "notes_on_the_results": {"notes": ["The plasma frequency is 3.20 eV at 12° from [10−1], 2.74 at 9° from [101] and 2.50 along b, with a root mean square of 2.83. On their own k-mesh, these sums have 0.55 states per eV and atom at the Fermi level.", "The resistivity times λ is 15.8 × 10⁻¹⁶ Ω m² at 10° from [10−1], 20.3 at 6° from [101] and 21.8 along b, with a harmonic mean of 18.9."]}, "run_times": {"this_property": ["r²SCAN single point with band energies, 3 runs (10 atoms, 384 k-points): from 12 s (bands at 134 k-points) to 22 s (bands at 320 k-points) on 16 vCPUs (AMD EPYC), summing to 53 s.", "BoltzTraP2, band interpolation and Boltzmann transport, 2 runs (10 atoms, 6 bands): 3 s (134 irreducible k-points) and 3 s (404 irreducible k-points) on 4 vCPUs (Intel Xeon).", "Together these used 15 vCPU-minutes."]}}